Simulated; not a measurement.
{"material": "amorphous Si₅₀Y₂₉La₂₁ oxide", "family": "silicate glasses and oxynitrides", "design": {"base": "Si", "second": "La", "second_percent": 21, "third": "Y", "third_percent": 29, "fourth": null, "fourth_percent": 0, "nitrogen": 0}, "nominal_atomic_percent": {"La": 7.64, "O": 63.64, "Si": 18.18, "Y": 10.55}, "method": "One cell of this glass, which learned potentials quenched from the melt and DFT then relaxed. One cell's values scatter about the glass's. Springs kept the hot anions from pairing. So fast a quench leaves more disorder than a real glass has, and the composition may really crystallise or unmix. VASP then calculated the cells in r²SCAN+rVV10 at one k-point, without spin. A learned potential proposes how the ions follow a strain or a field, and directions in which it slides are pinned. That can leave one cell's modulus a fifth too high. The moduli are Voigt's averages, an upper bound. Neighbours are counted within 1.32 times the cation's usual distance to its three nearest anions, and their means are over the cations. The mean bond length averages each kind of bond's median. The formation energy is from the elements' crystals and molecules, with no correction. The electrons' responses are plain r²SCAN's. The spectrum is of independent electrons on a finer mesh, with the empty bands raised by HSE06's shift. Tauc's line is fitted where α is 30,000 to 200,000 per cm, and no gap is given where it ends well below the cells' lowest transitions. The index is at 633 nm, from ε∞ in a finite field, with that spectrum's dispersion.", "check_against_measurements": {"summary": "Against measurements on dense films and bulk glasses of oxides and oxynitrides, this method's mean error, and its root-mean-square error in a change, were: density 1% low and 5% (45 cases); Young's modulus 18% low and 21% (29 cases); index 1% high and 3% (34 cases); dielectric constant κ 3% low and 37% (76 cases); Tauc gap 13% low and 23% (31 cases, and 1 with no value). Over amorphous materials of all sorts, they were 1% high and 2% for 50 bond lengths, and 1% high and 13% for 53 coordination numbers. No formation energy or thermal conductivity was compared.", "properties": {"density": {"bar": "met", "least_change_taken_as_resolved": "12%"}, "Young's modulus": {"bar": "missed, with an error in a change of 21% (23% among films), against a bar of 11% and 64% for predicting no change", "least_change_taken_as_resolved": "26%"}, "refractive index": {"bar": "missed, with an error in a change of 4.1% among films, against a bar of 3.5% and 19% for predicting no change", "least_change_taken_as_resolved": "7%"}, "dielectric constant κ": {"bar": "missed, with an error in a change of 37% (45% among films), against a bar of 15% and 90% for predicting no change", "least_change_taken_as_resolved": "45%"}, "Tauc gap": {"bar": "missed, with an error in a change of 23%, against a bar of 9% and 39% for predicting no change", "least_change_taken_as_resolved": "26%"}, "mean bond length": {"bar": "missed, with an error in a change of 2.7% among films, against a bar of 2% and 22% for predicting no change", "least_change_taken_as_resolved": "4%"}, "mean coordination number": {"bar": "missed, with an error in a change of 13% (15% among films), against a bar of 10% and 69% for predicting no change", "least_change_taken_as_resolved": "17%"}}}, "atoms_in_the_cell": {"La": 7, "O": 63, "Si": 18, "Y": 11}, "density_g_per_cm3": 4.287, "youngs_modulus_gpa": 90.236, "mean_coordination": 5.444, "mean_bond_length_angstrom": 2.112, "formation_energy_ev_per_atom": -3.43, "static_dielectric_constant": 12.832, "refractive_index": 1.789, "tauc_gap_ev": 6.07, "bulk_modulus_gpa": 69.467, "shear_modulus_gpa": 35.152, "electronic_dielectric_constant": 3.142, "hse06_gap_between_levels_at_gamma_ev": 5.66, "failures": [], "structure_from_the_learned_potential": {"cubic_cell_side_angstrom": 11.046, "positions_angstrom": {"La": [[5.133, 9.198, 0.519], [8.246, 8.79, 5.819], [7.456, 3.256, 0.258], [2.274, 6.903, 9.891], [4.918, 3.322, 3.538], [4.442, 3.829, 8.032], [0.804, 9.924, 0.465]], "O": [[6.985, 8.175, 1.462], [4.04, 7.086, 0.745], [5.265, 9.392, 9.146], [10.857, 9.533, 3.423], [8.043, 10.553, 7.643], [3.429, 1.42, 3.381], [0.396, 5.408, 3.71], [1.912, 0.818, 7.531], [2.604, 3.831, 4.14], [2.347, 10.237, 2.301], [6.65, 5.6, 0.609], [7.14, 10.373, 10.919], [6.059, 10.997, 5.246], [8.377, 4.268, 6.656], [4.742, 0.373, 7.508], [3.005, 4.613, 9.451], [7.88, 4.914, 9.544], [10.297, 0.955, 7.913], [0.938, 7.67, 0.707], [5.659, 2.424, 1.483], [10.556, 7.51, 5.761], [0.278, 5.287, 10.486], [1.677, 8.771, 6.595], [0.609, 2.981, 8.576], [0.168, 2.912, 5.997], [9.26, 9.454, 0.869], [1.157, 0.002, 4.934], [8.602, 2.156, 2.181], [5.994, 6.885, 9.384], [3.946, 7.547, 7.819], [2.521, 6.39, 4.994], [1.089, 1.075, 10.077], [3.566, 8.0, 3.192], [7.857, 6.215, 4.944], [2.459, 9.294, 9.847], [4.061, 0.481, 0.825], [7.076, 2.352, 4.452], [4.946, 10.387, 2.903], [7.289, 4.253, 2.695], [10.255, 9.467, 7.245], [2.474, 3.686, 6.862], [4.51, 2.244, 5.735], [8.341, 6.702, 7.368], [9.376, 3.478, 4.274], [4.893, 5.848, 3.152], [6.204, 8.49, 4.295], [6.214, 8.231, 6.926], [9.433, 0.183, 5.011], [6.759, 1.824, 7.14], [9.703, 10.23, 9.726], [3.214, 2.95, 0.739], [9.974, 0.653, 0.766], [5.202, 2.161, 10.001], [8.431, 7.274, 10.466], [0.271, 7.501, 8.492], [10.856, 3.201, 1.224], [3.936, 9.46, 5.308], [2.406, 5.731, 2.339], [9.151, 6.928, 1.927], [0.146, 5.17, 7.262], [5.841, 5.43, 6.556], [10.976, 1.227, 3.08], [8.205, 1.328, 10.178]], "Si": [[5.264, 9.825, 4.418], [0.903, 3.767, 7.159], [8.511, 8.056, 0.918], [8.084, 3.082, 3.45], [8.735, 10.901, 10.952], [4.482, 2.057, 0.429], [2.004, 5.293, 3.929], [10.778, 10.989, 4.123], [0.248, 8.201, 7.037], [7.467, 5.615, 6.484], [5.445, 7.998, 8.311], [0.763, 1.314, 8.53], [9.55, 10.571, 8.174], [7.165, 6.184, 10.266], [10.195, 1.863, 1.826], [5.541, 1.123, 6.301], [3.747, 6.703, 2.279], [3.589, 0.179, 2.415]], "Y": [[0.058, 5.949, 1.53], [1.443, 3.342, 10.662], [10.038, 5.327, 5.348], [7.019, 6.42, 2.812], [9.856, 5.895, 8.889], [1.81, 8.939, 4.273], [3.12, 9.922, 7.862], [4.54, 7.191, 5.503], [6.462, 0.392, 9.002], [2.197, 1.91, 5.291], [8.799, 2.09, 6.079]]}}, "structure_relaxed_by_dft": {"cubic_cell_side_angstrom": 11.03, "positions_angstrom": {"La": [[5.137, 9.179, 0.527], [8.225, 8.792, 5.816], [7.453, 3.249, 0.266], [2.253, 6.891, 9.863], [4.917, 3.317, 3.536], [4.452, 3.815, 8.039], [0.811, 9.908, 0.453]], "O": [[6.98, 8.171, 1.487], [4.046, 7.066, 0.718], [5.247, 9.388, 9.14], [10.835, 9.514, 3.426], [8.022, 10.515, 7.647], [3.414, 1.419, 3.365], [0.394, 5.389, 3.687], [1.893, 0.817, 7.522], [2.606, 3.827, 4.132], [2.336, 10.216, 2.287], [6.629, 5.594, 0.619], [7.138, 10.344, 10.902], [6.067, 10.975, 5.23], [8.395, 4.282, 6.69], [4.736, 0.372, 7.481], [2.992, 4.601, 9.45], [7.861, 4.902, 9.535], [10.262, 0.971, 7.913], [0.945, 7.654, 0.719], [5.655, 2.406, 1.486], [10.514, 7.501, 5.748], [0.269, 5.286, 10.452], [1.685, 8.733, 6.57], [0.604, 2.993, 8.562], [0.176, 2.908, 5.989], [9.26, 9.436, 0.877], [1.167, 11.021, 4.934], [8.582, 2.132, 2.197], [5.988, 6.89, 9.377], [3.935, 7.522, 7.817], [2.501, 6.401, 4.962], [1.08, 1.084, 10.075], [3.567, 7.996, 3.155], [7.854, 6.202, 4.947], [2.438, 9.284, 9.816], [4.052, 0.473, 0.809], [7.053, 2.358, 4.469], [4.94, 10.371, 2.892], [7.288, 4.246, 2.691], [10.262, 9.478, 7.219], [2.491, 3.669, 6.854], [4.512, 2.241, 5.71], [8.304, 6.724, 7.38], [9.364, 3.469, 4.277], [4.877, 5.829, 3.15], [6.195, 8.461, 4.283], [6.189, 8.233, 6.911], [9.424, 0.201, 5.014], [6.758, 1.823, 7.137], [9.705, 10.211, 9.714], [3.197, 2.935, 0.749], [9.967, 0.652, 0.777], [5.193, 2.169, 9.981], [8.41, 7.271, 10.456], [0.25, 7.492, 8.473], [10.815, 3.214, 1.227], [3.929, 9.445, 5.291], [2.402, 5.717, 2.313], [9.135, 6.898, 1.925], [0.178, 5.184, 7.23], [5.837, 5.412, 6.545], [10.979, 1.233, 3.084], [8.198, 1.322, 10.169]], "Si": [[5.264, 9.803, 4.406], [0.919, 3.772, 7.143], [8.501, 8.04, 0.927], [8.068, 3.07, 3.458], [8.734, 10.877, 10.944], [4.474, 2.053, 0.428], [2.0, 5.284, 3.904], [10.767, 10.972, 4.127], [0.243, 8.189, 7.013], [7.464, 5.617, 6.489], [5.43, 7.996, 8.302], [0.75, 1.326, 8.524], [9.537, 10.553, 8.161], [7.149, 6.177, 10.26], [10.177, 1.863, 1.838], [5.549, 1.125, 6.281], [3.746, 6.688, 2.254], [3.579, 0.173, 2.403]], "Y": [[0.048, 5.931, 1.52], [1.435, 3.353, 10.657], [10.033, 5.322, 5.324], [7.004, 6.409, 2.826], [9.838, 5.87, 8.849], [1.801, 8.903, 4.254], [3.104, 9.916, 7.835], [4.523, 7.173, 5.505], [6.442, 0.388, 8.991], [2.195, 1.902, 5.271], [8.805, 2.101, 6.095]]}}, "run_times": ["melt and quench on the learned potential PET-MAD-S 1.6 (with VASP's single points, to correct its pressure), 6 runs (99 atoms): 7,115 to 8,334 s each on 4 vCPUs (AMD EPYC).", "r²SCAN+rVV10 relaxation in VASP, 6 runs (99 atoms): 379 to 890 s each on 16 vCPUs (AMD EPYC).", "r²SCAN response to a field in VASP, 4 runs (99 atoms): 1,844 to 4,020 s each on 16 vCPUs (AMD EPYC).", "r²SCAN+rVV10 force constants in VASP, 4 runs (99 atoms): 595 to 1,409 s each on 16 vCPUs (AMD EPYC, Intel Xeon).", "r²SCAN+rVV10 elastic constants in VASP, 6 runs (99 atoms): 878 to 1,375 s each on 16 vCPUs (AMD EPYC).", "HSE06 levels in VASP, 4 runs (99 atoms): 211 to 969 s each on 16 vCPUs (AMD EPYC, Intel Xeon).", "r²SCAN optical spectrum in VASP, 4 runs (99 atoms): 679 to 1,236 s each on 16 vCPUs (AMD EPYC, Intel Xeon).", "r²SCAN response to a field in VASP (again, by damped steps, as the Born charges had missed their sum rule) (99 atoms): 2,963 s on 16 vCPUs (AMD EPYC)."]}